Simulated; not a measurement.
{"formula": "LaFe2Al3", "space_group": "P6/mmm", "property": "relaxed structure and formation energy", "method": {"name": "r²SCAN", "program": "dft", "known_error": "On magnetic metals in our tests, it missed measured formation enthalpies by 0.08 eV per atom and volumes by 2% on average. Its competing phases and elements may have used any of our builds. Put on one zero, their energies agreed within 0.13 meV per atom in nine of ten, but about one magnetic run in fifty ended in another state."}, "notes": ["A learned potential took the relaxation's first steps, and DFT finished it. No distortion of lower symmetry was looked for, except any that an order of spins or orbitals brings, so the crystal may be unstable against one.", "The hull is built from a list of measured and predicted phases of these elements, in the same method. Most of those were relaxed by a learned potential and then loosely by DFT, which in a few left the potential's cell as it was.", "In our tests the cohesive energies of 22 transition metals missed by 0.4 eV per atom on average, and a compound carries its elements' errors in proportion.", "The states at the Fermi level are averaged over about 0.1 eV.", "The formation energy is relative to double hcp La, ferromagnetic bcc Fe and fcc Al.", "r²SCAN puts the magnetic metals Cr, Fe and Co too low in energy beside many of their compounds, so one that has been made can seem unstable, most of all where that element is among its competing phases. In our tests, the formation energies of CoSb, Co₂P, Zr₂Co, HfCo₂, FeGe, FeSi and Cr₃Si lay about 0.1 to 0.2 eV per atom above measured ones, but those of Pt's alloys with Cr or Fe (CrPt₃, FePt, FePt₃ and Fe₃Pt) lay about as far below.", "r²SCAN can give a metal moments that are too large, or that the real one lacks, and can choose the wrong order."], "caution": "Some of these results are doubtful; see the notes after them.", "values": {"formation_energy_eV_per_atom": -0.265, "energy_above_hull_meV_per_atom": 119, "cohesive_energy_eV_per_atom": 4.27, "band_gap_eV": 0.0, "states_at_fermi_level_per_eV_per_atom": 0.59, "unenhanced_sommerfeld_coefficient_mJ_per_K2_per_mol_of_atoms": 1.38, "density_g_per_cm3": 5.13, "volume_Å3_per_atom": 17.89, "magnetic_order": "ferromagnetic", "kind_of_order_is_decided_in_this_method": false, "net_moment_μB_per_formula_unit": 5.49, "dimensions_of_bonding": 3, "is_polar": false, "nearest_neighbours_Å": {"Fe–Al": 2.58, "La–Fe": 3.19}, "neighbours": {"La": "6 Fe at 3.19 Å, 12 Al at 3.43 Å and 2 La at 4.07 Å", "Fe": "6 Al at 2.58 Å, 3 La at 3.19 Å and 3 Fe at 3.19 Å", "Al": "4 Fe at 2.58 Å, 4 Al at 2.76 Å and 4 La at 3.43 Å [icosahedron]"}, "lowest_mixture_of_other_formulas": [{"formula": "Fe2Al", "space_group": "P-3m1", "share_of_atoms": 0.5, "formation_energy_eV_per_atom": -0.227, "structure_is_from": "Alexandria"}, {"formula": "LaAl2", "space_group": "Fd-3m", "share_of_atoms": 0.5, "formation_energy_eV_per_atom": -0.541, "structure_is_from": "the Materials Project"}], "energy_above_that_mixture_meV_per_atom": 119}, "structure": {"cell": {"a": 5.518, "c": 4.071}, "sites": [["La", "1a", 0, 0, 0], ["Fe", "2c", "1/3", "2/3", 0], ["Al", "3g", 0.5, 0, 0.5]], "relaxed_in": "r²SCAN", "before_relaxation": {"source": "a calculated one from the Alexandria database", "space_group": "P6/mmm", "cell": {"a": 5.427, "c": 4.117}, "sites": [["La", "1a", 0, 0, 0], ["Fe", "2c", "1/3", "2/3", 0], ["Al", "3g", 0.5, 0, 0.5]]}}, "notes_on_the_results": {"notes": ["Another structure of this formula, one built by analogy with a form of LaNi₂Al₃, in space group Cmcm, lies 68 meV per atom below the crystal. That structure has a formation energy of −0.333 eV per atom and 18.0 Å³ per atom, and is listed with 12 atoms in its primitive cell. On its own mesh of k-points, that structure's gap is zero in r²SCAN.", "The magnetic order is undecided, since the states that were compared may fill their orbitals differently."]}, "run_times": {"relaxation_and_ground_state": ["The learned potential PET-OMat, first guess at the structure, which DFT may not use (6 atoms): 8 s on 4 vCPUs (Intel Xeon).", "r²SCAN single point, 9 runs: from 4 s (6 atoms, 441 k-points, light settings) to 21 s (6 atoms, 972 k-points, spin-polarised) on 4 vCPUs, summing to 99 s.", "r²SCAN single point, 8 runs (spin-polarised): from 4 s (12 atoms, 240 k-points, light settings) to 21 s (24 atoms, 243 k-points) on 16 vCPUs, summing to 78 s.", "r²SCAN relaxation, 5 runs (spin-polarised): from 7 s (6 atoms, 490 k-points, 5 steps) to 23 s (24 atoms, 147 k-points, 5 steps) on 16 vCPUs (AMD EPYC), summing to 56 s.", "r²SCAN single point, 3 runs (6 atoms, spin-polarised, light settings): from 7 s (432 k-points) to 19 s (441 k-points) on 4 vCPUs, summing to 36 s.", "r²SCAN single point, 2 runs (24 atoms, 243 k-points, spin-polarised): 82 s to 2.5 min each on 16 vCPUs.", "r²SCAN relaxation (24 atoms, 147 k-points, spin-polarised, 6 steps): 7.0 min on 16 vCPUs (Intel Xeon).", "r²SCAN single point with band energies (6 atoms, 972 k-points, bands at 171 k-points, spin-polarised): 8 s on 16 vCPUs (AMD EPYC).", "Together these used 3.7 vCPU-hours."]}}